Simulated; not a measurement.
{"formula": "ZrIrGa", "space_group": "Pnma", "property": "plasma frequency and Fermi velocity", "method": {"name": "r²SCAN", "program": "The DFT code and BoltzTraP2 26.3.1", "known_error": "In our tests on 28 metals, its plasma frequencies missed the measured ones by 13% in the median and were mostly too high, most of all in the magnets Fe and FeSn, at 1.7 and 2.6 times the measured."}, "notes": ["BoltzTraP2 interpolated the bands from 1176 irreducible k-points. The sums over the Fermi surface are at 300 K, without spin–orbit coupling. The plasma frequency is Drude's, unscreened. All electrons are taken to have one mean free path λ, which isn't calculated. Correlations that make electrons heavier are left out."], "values": {"plasma_frequency_eV": 4.04, "rms_fermi_velocity_1e5_m_per_s": 4.68, "resistivity_times_mean_free_path_1e-16_ohm_m2": 14.9, "lowest_plasma_frequency_eV": 3.21, "highest_plasma_frequency_eV": 4.49, "resistivity_times_mean_free_path_along_best_axis_1e-16_ohm_m2": 11.9, "resistivity_times_mean_free_path_along_worst_axis_1e-16_ohm_m2": 23.4}, "structure": {"cell": {"a": 6.463, "b": 4.29, "c": 7.459}, "sites": [["Zr", "4c", 0.0133, 0.25, 0.187], ["Ir", "4c", 0.2527, 0.25, 0.8981], ["Ga", "4c", 0.1539, 0.25, 0.5695]], "relaxed_in": "r²SCAN", "starting_structure": "a calculated one from the Alexandria database"}, "ground_state": {"method": "r²SCAN", "program": "dft", "energy_above_hull_meV_per_atom": 21, "magnetic_order": "none"}, "notes_on_the_results": {"notes": ["The plasma frequency is 4.49 eV along b, 4.30 along a and 3.21 along c, with a root mean square of 4.04. On their own k-mesh, these sums have 0.49 states per eV and atom at the Fermi level.", "The resistivity times λ is 11.9 × 10⁻¹⁶ Ω m² along b, 13.3 along a and 23.4 along c, with a harmonic mean of 14.9.", "The remaining notes are on the crystal's structure and ground state.", "The crystal lies 21 meV per atom above another structure of this formula, one built by analogy with a form of ZrRhGa, in space group P-62m."]}, "run_times": {"this_property": ["r²SCAN single point with band energies, 7 runs (12 atoms, 224 k-points): from 12 s (bands at 320 k-points) to 40 s (bands at 180 k-points) on 16 vCPUs, summing to 3.2 min.", "BoltzTraP2, band interpolation and Boltzmann transport, 4 runs (12 atoms, 8 bands): from 4 s (75 irreducible k-points) to 8 s (1,176 irreducible k-points) on 4 vCPUs (Intel Xeon), summing to 20 s.", "Together these used 52 vCPU-minutes."]}}